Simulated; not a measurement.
{"formula": "NH4In(HPO3)2", "space_group": "P6_3mc", "property": "Seebeck coefficient against doping and temperature", "of": {"carriers": "holes"}, "method": {"name": "Boltzmann equation at a constant relaxation time, on r²SCAN's bands with spin–orbit coupling and without rVV10", "program": "The DFT code and BoltzTraP2 26.3.1", "known_error": "In our only tests with gaps over 1 eV in r²SCAN, on three oxides and TiCoSb, whose gaps reach 2.2 eV, it fell short of all 14 measured coefficients, typically by a third. Our checks add no k-points between the lines that a note describes, so a value can occasionally be off by several times what they show, above all where many bands cross near an edge, as in a supercell."}, "notes": ["Each mass is that of one parabolic band with as many holes and the same conductivity or Seebeck coefficient.", "While one sign of carrier conducts, the coefficient depends on how the relaxation time changes with energy, and not on its length. The second set of values has scattering in proportion to the density of states, which in doped crystals missed measurements by more, nearly always falling short, and sometimes had the wrong sign.", "The highest power factor is sought among the dopings of 10¹⁷ to 10²¹ per cm³ that give the coefficient the carriers' own sign, and leave the Fermi level within 0.5 eV of the gap.", "Doping only moves the Fermi level in the static crystal's bands, which is crude at 10²¹ per cm³. Phonon drag and polarons are left out, and whether the crystal can be so doped or so heated isn't calculated.", "The remaining notes are on the crystal's structure and ground state.", "The gap in r²SCAN+rVV10 is typically 20 to 30% too narrow, by our tests."], "caution": "Some of these results are doubtful; see the notes after them.", "values": {"net_doping_per_cm3": [1e+18, 1e+19, 1e+20, 1e+21], "seebeck_coefficient_microvolt_per_K": {"300 K": [643, 445, 247, 65], "600 K": [702, 503, 305, 111], "900 K": [734, 536, 337, 140]}, "seebeck_coefficient_with_scattering_by_density_of_states_microvolt_per_K": {"300 K": [633, 435, 237, 51], "600 K": [684, 486, 287, 87], "900 K": [711, 513, 314, 112]}, "seebeck_coefficient_by_axis_microvolt_per_K": {"a": {"300 K": [643, 445, 247, 65], "600 K": [702, 503, 305, 111], "900 K": [734, 536, 337, 140]}, "c": {"300 K": [null, null, null, 30], "600 K": [644, 445, 248, 71], "900 K": [742, 544, 351, 223]}}, "conductivity_over_relaxation_time_1e18_per_ohm_m_s": {"300 K": [0.012, 0.12, 1.2, 10], "600 K": [0.01, 0.1, 1.0, 8.9], "900 K": [0.0087, 0.087, 0.85, 7.4]}, "conductivity_over_relaxation_time_by_axis_1e18_per_ohm_m_s": {"a": {"300 K": [0.018, 0.18, 1.7, 15], "600 K": [0.015, 0.15, 1.5, 13], "900 K": [0.013, 0.13, 1.3, 11]}, "c": {"300 K": [null, null, null, 0.0067], "600 K": [1.1e-05, 0.00011, 0.00098, 0.0056], "900 K": [7.4e-06, 7.4e-05, 0.00071, 0.0053]}}, "fermi_level_below_the_valence_band_top_eV": {"300 K": [-0.14, -0.08, -0.02, 0.1], "600 K": [-0.32, -0.2, -0.08, 0.08], "900 K": [-0.52, -0.34, -0.16, 0.05]}, "conductivity_mass_in_electron_masses": {"300 K": [2.4, 2.4, 2.4, 2.8], "600 K": [2.7, 2.7, 2.8, 3.2], "900 K": [3.3, 3.3, 3.3, 3.8]}, "seebeck_mass_in_electron_masses": {"300 K": [3.2, 3.2, 3.1, 2.2], "600 K": [2.5, 2.5, 2.5, 2.0], "900 K": [2.1, 2.1, 2.1, 1.8]}, "highest_power_factor_over_relaxation_time_1e10_W_per_m_K2_s": {"300 K": 8.2, "600 K": 14, "900 K": 16}, "doping_at_that_power_factor_per_cm3": {"300 K": 2e+20, "600 K": 4e+20, "900 K": 6e+20}, "seebeck_coefficient_at_that_power_factor_microvolt_per_K": {"300 K": 172, "600 K": 180, "900 K": 189}, "gap_of_these_bands_eV": 4.97}, "structure": {"cell": {"a": 5.456, "c": 13.004}, "sites": [["N", "2b", "1/3", "2/3", 0], ["H", "2a", 0, 0, 0.2439], ["H", "2b", "1/3", "2/3", 0.4384], ["H", "2b", "1/3", "2/3", 0.9214], ["H", "6c", 0.4354, 0.5646, 0.0266], ["In", "2b", "1/3", "2/3", 0.7013], ["P", "2a", 0, 0, 0.1364], ["P", "2b", "1/3", "2/3", 0.3307], ["O", "6c", 0.1542, 0.8458, 0.5996], ["O", "6c", 0.4886, 0.5114, 0.2998]], "relaxed_in": "r²SCAN+rVV10", "starting_structure": "a measured one from the Crystallography Open Database"}, "ground_state": {"method": "r²SCAN+rVV10", "program": "dft", "energy_above_hull_meV_per_atom": 12, "magnetic_order": "none"}, "notes_on_the_results": {"notes": ["The bands have a gap of 4.97 eV, against a gap of 4.97 eV without spin–orbit coupling.", "The sums count the calculated bands' states within 1.2 eV of the band edges, with BoltzTraP2's limit on the Fermi function's argument (fd._FD_XMAX) set to 60. For the second set, our script finds the mean squared velocity at each energy in bins of 0.005 meV, on up to eight randomly shifted k-meshes.", "BoltzTraP2 interpolated the bands from 84 k-points that symmetry leaves distinct, and misses further points near the edges by about 1 meV. The crystal's lattice planes lie up to 13.0 Å apart, so each k-point near a band edge was put on a line of 12 across the zone, at right angles to those planes. As a check, the sums were repeated with lines of half as many, and with a Fourier series that is smoother from one line to the next, each time with other random shifts. That changes the given tables of Seebeck coefficients and conductivities by 5% or less, with a coefficient's size taken as at least 86 μV/K and at most 500. Any that it changes by over 5%, or doesn't give, is null, as is an axis's coefficient wherever its conductivity is. So is any mass or power factor that rests on one, or itself changes by over 10%, or whose best doping isn't settled.", "The values without an axis are for grains of all orientations side by side. It can conduct under 5% as well along c as it does at best, so the coefficient there is of little use."]}, "run_times": {"this_property": ["r²SCAN single point, 2 runs (32 atoms): 17 s (50 k-points) and 24 s (147 k-points) on 4 vCPUs (AMD EPYC).", "r²SCAN single point with band energies (32 atoms, 50 k-points, bands at 36 k-points): 13 s on 16 vCPUs (AMD EPYC).", "r²SCAN single point with band energies (32 atoms, 50 k-points, bands at 3 k-points): 16 s on 4 vCPUs (AMD EPYC).", "r²SCAN+SOC single point with band energies, 2 runs (32 atoms, 50 k-points): 13 s (bands at 16 k-points) and 19 s (bands at 33 k-points) on 16 vCPUs (AMD EPYC).", "r²SCAN+SOC single point with band energies (32 atoms, 50 k-points, bands at 61 k-points): 62 s on 16 vCPUs (Intel Xeon).", "BoltzTraP2, band interpolation and Boltzmann transport, 3 runs (32 atoms, 22 bands): from 22 s (84 irreducible k-points) to 32 s (48 irreducible k-points) on 4 vCPUs (AMD EPYC), summing to 83 s.", "Together these used 38 vCPU-minutes."]}}